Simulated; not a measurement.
{"property": "core-level binding energies and their shifts (XPS)", "surface": "hydroxylated wurtzite ZnO(0001), with 5.6 bridging OH per nm²", "species": "What this step leaves on the surface.", "step": "Surface group's replacement, on hydroxylated wurtzite ZnO(0001), with 5.6 bridging OH per nm²: H₂O₂ replaces a surface OH with OOH, releasing H₂O", "equation": "OH* + H₂O₂ → OOH* + H₂O", "notation": "A star marks what is bound to the surface.", "molecules": ["H₂O₂, hydrogen peroxide", "H₂O, water"], "structure_from": "r²SCAN+rVV10 in our DFT code relaxed it, after a search with a learned potential. In that functional the step's energy is -0.68 eV, where a negative one is downhill. That doesn't show that the step occurs, and the product may have lower forms.", "series": ["Core levels after a step on several surfaces: H₂O₂ replaces a surface OH with OOH, releasing H₂O, changing the surface", "Core levels after a step on hydroxylated wurtzite ZnO(0001), with 5.6 bridging OH per nm²: HY replaces a surface OH with Y, releasing H₂O, changing the molecule HY"], "slab": "The slab was cut from the bulk crystal, with 4 bilayers, of which the lowest 2 are held. It has one OH for every two top Zn, at places that were sought with the learned potential PET-MAD and ranked in r²SCAN+rVV10. Its back has H on half of the O, which fills its bands. Here its cell has 55 O, 48 Zn and 12 H in all, on 1.08 nm², which makes 0.92 of the added species per nm². The slab is undoped, so the field of the crystal's spontaneous polarisation isn't screened by carriers.", "definition": "A binding energy is the energy that takes one electron out of that atom's core shell, with the other electrons relaxed and the nuclei held, as in the main line of an X-ray photoelectron spectrum (XPS). It counts from the clean face's vacuum level, with the substrate's own lines held where they are on the clean face, as spectra are aligned in practice. A measured spectrum counts from the sample's Fermi level, and so lies several eV lower, so it's the distances between the lines here, the substrate's included, that compare with one. A shift is this line less the other, so that a positive one is a higher binding energy. Its initial-state part is the change in the depth of the shell's Kohn–Sham level without a hole, and its final-state part is the rest, which is negative where the hole is better screened. Satellites, multiplets and vibrations are left out.", "method": "Plane-wave PAW DFT in VASP 6.6.1, in r²SCAN, HSE06 and PBEsol, all on that one structure, with a cutoff of 450 eV, real-space projectors, Gaussian smearing of 0.05 eV, the Γ point, and the Coulomb kernel cut off across the vacuum. The PAW files are O, Zn and H. Each energy is the difference of two self-consistent total energies, with and without the hole (ΔSCF). The hole is spherical and has no spin, and the rest of the core is frozen. The runs have no spin. The electron leaves the slab. Our own classical correction turns the thin slab, with a hole in every cell, into a thick solid with one hole. It treats the hole as a charge in a layered dielectric (after Komsa and Pasquarello, Phys. Rev. Lett. 110, 095505, 2013), whose permittivity is the slab's own answer to a field in r²SCAN. With a hole the bands' fillings are held, with few or no empty bands, so VASP's warnings of too few bands and of their order are expected. The energy is minimised until a step gains under 3 meV, or for at most 16 steps (twice, if those still gain over 30), in PBEsol from the ground state's orbitals, and then in each other functional from the last one's. That aims at the state which grows out of the ground state, though where the hole pulls an empty level down, electrons can drift into it. Charges are Bader's, from critic2, and count the hole's own. They're only a rough guide to a shift, since a hole makes its atom's basin swell, and the border between two atoms of one element moves easily. So a species' gain of Bader electrons overstates what the hole draws from the slab, most of all where its atom is bonded to the surface. A bond here is a distance within about 0.4 Å of the sum of two covalent radii.", "scale": "The calculation gives only differences, so each functional is made to match one measured line of each element, which no shift depends on: O 1s at 539.9 eV in H2O gas (as given by Ozaki et al., 2016); Zn 2p3/2 at 1021.8 eV from the Fermi level in zinc (as given by the X-Ray Data Booklet), with HSE06 made to match r²SCAN on ZnMe2 gas instead. ", "known_errors": "Our lab check was on OH, water and small molecules on oxides, half of them on TiO₂. r²SCAN missed 14 measured shifts between two lines of one element in one sample by 0.30 eV on average, or 11% of their mean size (HSE06 by 0.31 eV and PBEsol by 0.29 eV), and by 1.1 at most, and had the right sign in 14 of the 14 of 0.2 eV or more. It missed 4 distances between lines of unlike elements by 0.34 eV on average, or 0.16% (HSE06 by 0.26 eV and PBEsol by 0.53 eV), and by 0.5 at most. That met our own marks. The scale of Zn is set in a metallic crystal, and carries over to other materials less well. On such scales r²SCAN's binding energies of gases were off from measurements by -0.1 to +0.1 eV for Sn, -1.2 to -0.3 eV for Ti, -1.1 to -0.3 eV for Cr, +0.3 to +0.4 eV for Fe and +0.2 to +0.9 eV for Co (at most 0.3%), and no other element was tested. A distance between such a line and another element's has that error too, and shifts between like compounds should be surer. On the molecules by which we chose the PAW files, r²SCAN's shifts differed on average from those of all-electron PySCF, whose whole core relaxes, by 0.03 eV for O (2%; 8 molecules; 0.05 eV in the final-state part alone) and 0.14 eV for Zn (6%; 3 molecules; 0.29 eV in the final-state part alone). In tests on a few insulators and semiconductors, a line moved by 0.03 eV on average and 0.16 at most with the holes twice as far apart, at the same coverage (21 holes, in PBEsol); by 0.03 eV on average and 0.10 at most with a thicker slab (9 holes, in PBEsol); by 0.01 eV on average and 0.08 at most with a finer k-mesh (15 holes, in PBEsol); by 0.03 eV on average and 0.13 at most with a cutoff of 600 eV and exact projectors (9 holes, in r²SCAN). Between our thin slabs of one compound, the distance of the substrate's own lines from each other varies by up to about 0.4 eV (0.7 in SrTiO₃). No shift of a surface species from a free molecule was checked against measurements, and such a one also has the error of the face's vacuum level. The lines are for this coverage, and include the field of the species in the other cells. In three PBEsol tests outside metals, a quarter of the coverage moved a line by 0.14 to 0.37 eV, or 14 to 27% of the species' change to the vacuum level. A line also depends on its structure: bonds 0.02 Å shorter moved one molecule's Hf 4f by 0.22 eV.", "substrate": {"about": "Its own lines are of a hole on one atom near the clean slab's middle, which is only 5 Å under its outermost atoms, moved by their initial-state shifts to the mean of that element's atoms there.", "doubt": "This polar slab has a field of its own, which tilted the inner levels by about 0.14 eV a bilayer in a PBEsol test of one ending. That lowers the top's lines against the substrate's own by roughly 0.2 eV, which isn't taken out, and can be most of a shift.", "binding_energy_eV": {"Zn 2p3/2": {"r²SCAN": 1024.07, "HSE06": 1024.06, "PBEsol": 1024.09}, "O 1s": {"r²SCAN": 533.28, "HSE06": 533.11, "PBEsol": 533.52}}, "standard_deviation_of_those_atoms'_levels_in_r²SCAN_eV": {"Zn": 0.13, "O": 0.07}, "electronic_permittivity_in_the_slab's_middle_in_r²SCAN": 4.6, "change_of_the_vacuum_level_from_the_clean_face's_in_r²SCAN_eV": 0.9}, "lines": [{"line": "O 1s", "atom": "O1", "which_is": "O in HO2, bonded to O, and to 2 Zn of the surface", "atoms_like_it_with_itself": 1, "bond_lengths_ang": {"O": [1.48], "surface Zn": [2.05, 2.18]}, "height_over_the_clean_face's_outermost_heavy_atom_ang": 0.2, "doubt": "Its energy was slow to settle, probably as electrons drifted into a level that the hole pulls down. So every functional's value may include some or all of that transfer, and a measured line may be split, or lie higher. ", "binding_energy_eV": {"r²SCAN": 534.71, "HSE06": 534.76, "PBEsol": 534.83}, "shifts": [{"from": "the substrate's own line", "eV": {"r²SCAN": 1.43, "HSE06": 1.65, "PBEsol": 1.31}, "initial-state_part_in_r²SCAN_eV": 0.81, "final-state_part_in_r²SCAN_eV": 0.62}, {"from": "free H2O2's O bonded to H and O", "eV": {"r²SCAN": -6.17, "HSE06": -6.13, "PBEsol": -6.14}, "initial-state_part_in_r²SCAN_eV": -2.89, "final-state_part_in_r²SCAN_eV": -3.28}], "in_r²SCAN": {"bader_charge_without_and_with_the_hole_e": [-0.65, -0.35], "species'_gain_of_bader_electrons_with_the_hole": 0.44, "correction_for_the_hole's_images_already_included_eV": 2.92}}, {"line": "O 1s", "atom": "O2", "which_is": "O in HO2, bonded to H and O, and to Zn of the surface", "atoms_like_it_with_itself": 1, "bond_lengths_ang": {"H": [1.04], "O": [1.48], "surface Zn": [2.04]}, "hydrogen_bonds": ["donated to O, 1.49 Å from the H"], "height_over_the_clean_face's_outermost_heavy_atom_ang": 0.5, "doubt": "Its energy was slow to settle, probably as electrons drifted into a level that the hole pulls down. So every functional's value may include some or all of that transfer, and a measured line may be split, or lie higher. ", "binding_energy_eV": {"r²SCAN": 535.67, "HSE06": 535.71, "PBEsol": 535.76}, "shifts": [{"from": "the substrate's own line", "eV": {"r²SCAN": 2.39, "HSE06": 2.6, "PBEsol": 2.23}, "initial-state_part_in_r²SCAN_eV": 1.6, "final-state_part_in_r²SCAN_eV": 0.79}, {"from": "free H2O2's O bonded to H and O", "eV": {"r²SCAN": -5.21, "HSE06": -5.18, "PBEsol": -5.21}, "initial-state_part_in_r²SCAN_eV": -2.1, "final-state_part_in_r²SCAN_eV": -3.11}], "in_r²SCAN": {"bader_charge_without_and_with_the_hole_e": [-0.75, -0.48], "species'_gain_of_bader_electrons_with_the_hole": 0.43, "correction_for_the_hole's_images_already_included_eV": 2.94}}, {"line": "Zn 2p3/2", "atom": "Zn3", "which_is": "surface Zn bonded to 4 O, and to O of the species", "atoms_like_it_with_itself": 1, "bond_lengths_ang": {"O": [1.99, 2.06, 2.08, 2.17], "species O": [2.18]}, "height_over_the_clean_face's_outermost_heavy_atom_ang": -1.1, "binding_energy_eV": {"r²SCAN": 1024.35, "HSE06": 1024.42, "PBEsol": 1024.28}, "shifts": [{"from": "the substrate's own line", "eV": {"r²SCAN": 0.28, "HSE06": 0.36, "PBEsol": 0.19}, "initial-state_part_in_r²SCAN_eV": -0.07, "final-state_part_in_r²SCAN_eV": 0.35}], "in_r²SCAN": {"bader_charge_without_and_with_the_hole_e": [1.33, 1.89], "correction_for_the_hole's_images_already_included_eV": 2.78}}, {"line": "O 1s", "atom": "O4", "which_is": "surface O bonded to H and Zn", "atoms_like_it_with_itself": 1, "bond_lengths_ang": {"H": [0.96], "Zn": [1.93]}, "hydrogen_bonds": ["accepted from O, 1.49 Å from the H"], "height_over_the_clean_face's_outermost_heavy_atom_ang": 0.6, "binding_energy_eV": {"r²SCAN": 534.25, "HSE06": 534.18, "PBEsol": 534.32}, "shifts": [{"from": "the substrate's own line", "eV": {"r²SCAN": 0.98, "HSE06": 1.06, "PBEsol": 0.8}, "initial-state_part_in_r²SCAN_eV": -0.38, "final-state_part_in_r²SCAN_eV": 1.36}], "in_r²SCAN": {"bader_charge_without_and_with_the_hole_e": [-1.27, -0.8], "correction_for_the_hole's_images_already_included_eV": 3.02}}, {"line": "Zn 2p3/2", "atom": "Zn5", "which_is": "surface Zn bonded to 3 O, and to O of the species", "atoms_like_it_with_itself": 2, "bond_lengths_ang": {"O": [1.96, 1.96, 1.97], "species O": [2.05]}, "height_over_the_clean_face's_outermost_heavy_atom_ang": -1.3, "binding_energy_eV": {"r²SCAN": 1024.16, "HSE06": 1024.22, "PBEsol": 1024.13}, "shifts": [{"from": "the substrate's own line", "eV": {"r²SCAN": 0.09, "HSE06": 0.16, "PBEsol": 0.04}, "initial-state_part_in_r²SCAN_eV": -0.04, "final-state_part_in_r²SCAN_eV": 0.13}], "in_r²SCAN": {"bader_charge_without_and_with_the_hole_e": [1.27, 1.84], "range_of_the_like_atoms'_initial-state_shifts_from_this_one_eV": [0.0, 0.25], "correction_for_the_hole's_images_already_included_eV": 2.76}}, {"line": "Zn 2p3/2", "atom": "Zn6", "which_is": "surface Zn bonded to 4 O", "atoms_like_it_with_itself": 1, "bond_lengths_ang": {"O": [1.95, 1.98, 2.01, 2.09]}, "height_over_the_clean_face's_outermost_heavy_atom_ang": -1.3, "binding_energy_eV": {"r²SCAN": 1024.75, "HSE06": 1024.84, "PBEsol": 1024.69}, "shifts": [{"from": "the substrate's own line", "eV": {"r²SCAN": 0.68, "HSE06": 0.78, "PBEsol": 0.6}, "initial-state_part_in_r²SCAN_eV": 0.46, "final-state_part_in_r²SCAN_eV": 0.22}], "in_r²SCAN": {"bader_charge_without_and_with_the_hole_e": [1.29, 1.85], "correction_for_the_hole's_images_already_included_eV": 2.75}}], "agreement_of_the_functionals": {"shifts_whose_sign_they_agree_on": 7, "shifts_whose_sign_they_disagree_on": 0, "other_shifts_within_0.1_eV_of_zero_in_one_or_more": 1, "their_mean_span": "0.19 eV, or 9% of the shifts' mean size"}, "clean_face's_top_atoms'_binding_energies_in_r²SCAN_eV": ["O bonded to H and 3 Zn, 0.0 Å deep: 534.63", "Zn bonded to 5 O, 1.1 Å deep: 1024.53", "Zn bonded to 4 O, 1.4 Å deep: 1024.38", "O bonded to 4 Zn, 1.7 Å deep: 533.29", "O bonded to 4 Zn, 2.1 Å deep: 533.06"], "structure": {"about": "In Å, with z along the outward normal. The atoms with lines are numbered, and the rest of the species and the slab's nearest atoms follow.", "cell_ang": [[11.174, 0.0, 0.0], [-5.587, 9.677, 0.0], [0.0, 0.0, 22.0]], "atoms": ["O1 0.00 0.00 0.00", "O2 0.67 -1.27 0.36", "Zn3 1.13 1.36 -1.26", "O4 4.47 6.66 0.41", "Zn5 -1.37 -0.30 -1.49", "Zn6 6.79 4.43 -1.46", "H -0.12 -1.92 0.52", "H 3.79 6.55 1.08", "Zn 4.06 6.26 -1.44", "O 5.00 4.70 -2.19", "O -3.29 -0.32 -1.92", "O -0.51 -1.91 -2.21", "O -0.58 1.32 -2.27", "O 7.89 2.86 -1.96", "O 7.82 6.11 -1.84", "Zn 1.31 -1.85 -1.49", "O 2.30 -0.20 -1.93", "O 2.29 2.98 -1.89", "O 5.81 3.09 -0.18", "O 0.16 2.97 -0.18", "H 5.70 3.30 0.75", "H 0.04 2.82 0.76", "Zn 4.20 3.04 -1.52", "Zn -1.38 2.93 -1.56", "Zn -3.31 -0.30 -3.91", "Zn 7.86 2.91 -3.96", "Zn 6.78 1.29 -1.32", "O 6.93 4.55 -4.61", "Zn 7.84 6.16 -3.92", "Zn -0.55 -1.88 -4.13", "Zn 1.13 4.57 -1.29"]}, "run_times": ["the ground state of a slab in VASP, in PBEsol and then r²SCAN and then HSE06, with its answer to a field (115 atoms): 1,343 s on 16 vCPUs (Intel Xeon).", "a core hole of a slab in VASP, in PBEsol and then r²SCAN and then HSE06, 6 runs (115 atoms): 1,186 to 1,979 s each on 16 vCPUs (AMD EPYC, Intel Xeon)."]}